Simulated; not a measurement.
{"formula": "Ge", "space_group": "Fd-3m", "property": "the optical frequencies, with the atoms that move in each", "method": {"name": "lattice dynamics at Γ, starting from the crystal as relaxed in BEEF-vdW", "program": "VASP 6.6.1", "run_in": "BEEF-vdW", "as_run": ["VASP calculated the vibrations at Γ from displacements in BEEF-vdW, for the relaxed crystal."], "in_general": "The harmonic frequencies at the zone centre of the primitive cell are calculated in the ground state's own method and magnetic order, for a metal or an insulator. They leave out the longitudinal shift, anharmonicity and the rest of the zone, so they can't show that a crystal is stable. Against 15 or more crystals' measurements, r²SCAN's and HSE06's highest frequency was typically 2 or 3% off, more if soft. Our DFT code gives the force constants, or VASP the forces on displaced atoms, from which our own scripts take them. The scripts impose the crystal's symmetry and the acoustic sum rule, and find the modes."}, "notes": ["VASP calculated the vibrations at Γ from displacements in BEEF-vdW, for the relaxed crystal."], "structure": {"origin_choice": 2, "cell": {"a": 5.803}, "sites": [["Ge", "8a", 0.125, 0.125, 0.125]], "relaxed_in": "BEEF-vdW", "starting_structure": "a measured one from the Crystallography Open Database"}, "values": {"lowest_optical_vibration_at_Γ_in_cm⁻¹": 270, "highest_vibration_at_Γ_without_the_longitudinal_shift_in_cm⁻¹": 270}, "notes_on_the_results": {"notes": ["Optical vibrations at Γ in cm⁻¹: 270 (×3).", "The root mean square of all the frequencies at Γ, with the three acoustic ones as zero, is 191 cm⁻¹."]}, "run_times": {"this_calculation": ["VASP, BEEF-vdW forces in one displaced cell for Γ phonons (2 atoms, 16×16×16 k-mesh): 2.0 min on 16 vCPUs (Intel Xeon)."]}}